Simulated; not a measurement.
{"formula": "KBS2O8", "space_group": "P4/ncc", "property": "Bader charges", "method": {"name": "r²SCAN, with Bader's analysis of the density", "program": "our DFT code", "known_error": "In our tests on over 100 crystals, our DFT code's and VASP's mean charges of an element differed by 0.01 e in the median, and by about 0.3 e at most, in perchlorates, where our DFT code's match a calculation with all the electrons."}, "notes": ["Sites are numbered by element in the order of the structure's list, and are given only where an element's atoms differ by 0.05 e or more.", "A Bader charge is not an oxidation state: in a salt it's usually smaller, and in an alloy it also counts how the atoms share the space.", "Our own script averages the atoms' charges, and gives any maximum of the density on a bond between two like atoms of a non-metal or metalloid to those atoms.", "The remaining notes are on the crystal's structure and ground state.", "The gap in r²SCAN is typically 20 to 30% too narrow, by our tests."], "values": {"mean_charges_e": {"K": 0.92, "B": 2.45, "S": 4.06, "O": -1.44}, "charges_of_unlike_sites_e": {"O1": -1.4, "O2": -1.47}, "mean_basin_volumes_Å3": {"K": 19.1, "B": 1.1, "S": 3.6, "O": 15.4}}, "structure": {"origin_choice": 2, "cell": {"a": 9.002, "c": 7.438}, "sites": [["K", "4c", 0.25, 0.25, 0.0654], ["B", "4b", 0.75, 0.25, 0], ["S", "8f", 0.0944, 0.9056, 0.25], ["O", "16g", 0.049, 0.1217, 0.8257], ["O", "16g", 0.118, 0.7188, 0.8905]], "relaxed_in": "r²SCAN", "starting_structure": "a calculated one from the Materials Project"}, "ground_state": {"method": "r²SCAN", "program": "our DFT code", "energy_above_hull_meV_per_atom": 0, "magnetic_order": "none"}, "run_times": {"this_property": ["Our DFT code, r²SCAN single point with Bader charges (48 atoms, 72 k-points): 30 s on 16 vCPUs (AMD EPYC)."]}}